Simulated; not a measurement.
{"formula": "Cs2CaEuSb2", "space_group": "P-4m2", "property": "Mössbauer parameters", "of": {"nucleus": "121Sb"}, "method": {"name": "r²SCAN+rVV10", "program": "dft", "known_error": "In our tests its isomer shifts missed 16 measured ones by 0.5 mm/s on average, and its quadrupole couplings missed 83 measured ones of various elements, three of them Sb's, by 10% in the median."}, "notes": ["The parameters are for atoms at rest. Velocities are for the γ ray of 37.13 keV. The coupling is eQVzz, for the ground level's tabulated quadrupole moment Q of −543 mb (Stone, IAEA, INDC(NDS)-0833, 2021).", "The hyperfine field rests on the calculated magnetic order, leaves out its orbital and dipolar parts, and isn't given as a value. At Sb in Pd₂MnSb it was 15% too large (Phys. Rev. C 13, OSTI 7362589).", "The isomer shift is against InSb, from the density at the nucleus by a straight line that is fitted to the measured shifts of 16 sites. In our tests that line put InSb itself at +0.47 mm/s, and not at zero. How well it ranks similar crystals hasn't been tested.", "Spin–orbit coupling is left out, which can move the gradients at and beside Eu and Sb. In our tests it moved some heavy elements' by next to nothing, and Bi's in Bi₂Se₃ by over half.", "The gradients are those of the magnetic state, whose order, uneven filling of the orbitals or slight distortion can give a site a gradient or an asymmetry that the structure's symmetry forbids.", "The remaining notes are on the crystal's structure and ground state.", "r²SCAN can make the volume of a compound of divalent Eu 5% too small.", "r²SCAN puts europium's filled 4f states too high, so the real gap may be much wider than r²SCAN's.", "With spin–orbit coupling a gap in r²SCAN+rVV10 is usually too narrow, so it needn't be nearer the real one than the gap without.", "r²SCAN+rVV10 can choose the wrong magnetic order, or give one to a crystal that really has none."], "structure": {"cell": {"a": 5.485, "c": 8.763}, "sites": [["Cs", "2g", 0, 0.5, 0.367], ["Ca", "1a", 0, 0, 0], ["Eu", "1b", 0.5, 0.5, 0], ["Sb", "2g", 0, 0.5, 0.8092]], "relaxed_in": "r²SCAN+rVV10", "starting_structure": "a calculated one from the Open Quantum Materials Database"}, "values": {"sites": {"Sb": {"isomer_shift_mm_per_s": 1.24, "quadrupole_coupling_mm_per_s": 2.82, "Vzz_1e21_V_per_m2": -6.42, "asymmetry": 0.23, "Vzz_axis": "at right angles to c", "contact_hyperfine_field_T": null}}}, "ground_state": {"method": "r²SCAN+rVV10", "program": "dft", "energy_above_hull_meV_per_atom": 2, "magnetic_order": "antiferromagnetic"}, "notes_on_the_results": {"notes": ["At Sb the calculation gives a contact hyperfine field of zero.", "By Löwdin's projections, Sb's valence shell holds 1.56 s and 4.09 p electrons, of which the p orbital along the axis of Vzz holds 1.38 electrons, and the two across it 1.36 each on average. These counts move charge from anions to cations, so they compare only between sites with like neighbours, and to about 0.03 electron. In our tests an imbalance of under 0.2 electron followed the gradient poorly. In a few test crystals an s electron was worth about −19 mm/s of shift, and a p electron +1."]}, "run_times": {"this_property": ["r²SCAN+rVV10 single point with electric field gradients (12 atoms, 96 k-points, spin-polarised): 18 s on 16 vCPUs (AMD EPYC).", "r²SCAN+rVV10 single point (12 atoms, 96 k-points, spin-polarised): 68 s on 16 vCPUs (Intel Xeon).", "Together these used 23 vCPU-minutes."]}}